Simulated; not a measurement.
{"formula": "Ga2O3", "space_group": "C2/m", "property": "an insulator's optical gap, which is its quasiparticle gap less the exciton's binding", "method": {"name": "G₀W₀ with the Bethe–Salpeter equation, starting from the crystal as relaxed in r²SCAN", "program": "dft", "as_run": ["Optical gap by G₀W₀ and the Bethe–Salpeter equation, in the DFT code, from r²SCAN's states on its structure from r²SCAN. Spin–orbit coupling, phonons and the ions' screening are left out."], "by_quantity": ["optical gap: G₀W₀ and the Bethe–Salpeter equation, for the lowest exciton, which may be dark or indirect; estimated for the indirect exciton, with the direct one at 4.70 eV"], "in_general": "The lowest singlet exciton's binding energy is taken off G₀W₀'s gap from r²SCAN, which copper can make 1 eV too low. Spin–orbit coupling, phonons and the ions' screening are left out. The result missed 45 measured optical gaps above 3 eV by 0.4 eV on average, against HSE06's 0.8. It was 0.3 eV too high in d⁰ and f⁰ oxides under 5 eV, probably partly because our basis is incomplete, and averaged 0.3 too low above 5 eV. The DFT code calculates the quasiparticle levels and solves the equation. Our own scripts extrapolate both in k-points and basis, subtract the binding from the gap, and use the Wannier–Mott formula for an exciton that is too wide.", "caveats": ["No parameter was fitted to measurement, but r²SCAN is G₀W₀'s usual start here because it came nearest to measured gaps in tests, which may have included this crystal."]}, "notes": ["Optical gap by G₀W₀ and the Bethe–Salpeter equation, in the DFT code, from r²SCAN's states on its structure from r²SCAN. Spin–orbit coupling, phonons and the ions' screening are left out."], "values": {"optical_gap_by_G₀W₀_and_the_Bethe–Salpeter_equation_in_eV": "4.6 (estimated for the indirect exciton, with the direct one at 4.70 eV)", "energy_of_the_lowest_direct_exciton_by_G₀W₀_and_the_Bethe–Salpeter_equation_in_eV": 4.7, "excess_of_the_least_direct_gap_over_the_band_gap_by_G₀W₀_before_the_exciton_in_eV": 0.09, "binding_energy_of_the_exciton_that_the_optical_gap_counts_in_eV": 0.24, "band_gap_by_G₀W₀_before_the_exciton_in_eV": 4.84, "is_found_to_have_a_dark_or_weak_lowest_exciton_with_no_bright_line_within_0.4_eV_(counted_as_no_if_its_brightness_isn't_calculated)": false}, "structure": {"cell": {"a": 12.257, "b": 3.039, "c": 5.808, "beta": 103.8}, "sites": [["Ga", "4i", 0.0905, 0, 0.2948], ["Ga", "4i", 0.3413, 0, 0.1855], ["O", "4i", 0.1642, 0, 0.6091], ["O", "4i", 0.1733, 0, 0.0635], ["O", "4i", 0.4963, 0, 0.7562]], "relaxed_in": "r²SCAN", "starting_structure": "a measured one from the Crystallography Open Database"}, "notes_on_the_results": {"notes": ["Band gap by G₀W₀: 4.84 eV, indirect, from the zone-boundary point k = (1, 0, −0.5) to Γ. The least direct gap is 4.94 eV, at Γ. Here k is in the reciprocal axes of the conventional cell.", "On r²SCAN's bands, all moved by one shift, the equation binds the lowest singlet exciton by 0.26 eV below the least direct gap, with an electronic permittivity of 3.50 in the random-phase approximation, after numerical corrections to the 0.34 and 0.28 eV that meshes of 384 and 972 k-points give. On G₀W₀'s own levels, by a run on a coarse mesh, that becomes 0.24 eV.", "The lowest singlet is bright.", "Optical gap: 4.60 eV, with a numerical error of about 0.08 eV. That is an estimate of the indirect exciton's energy. Only the direct exciton is calculated, which lies at 4.70 eV, and the indirect one is taken to be bound as strongly. Light makes an indirect exciton only with a phonon, so absorption begins weakly."], "on_the_method": {"caveats": ["Optical gap: 4.60 eV, with a numerical error of about 0.08 eV. That is an estimate of the indirect exciton's energy."], "uncertainty_of_the_calculation": {"optical gap": "0.08 eV"}}}, "run_times": {"this_calculation": ["G₀W₀@r²SCAN quasiparticle energies with their ground state, 5 runs (10 atoms): from 10 s (6 k-points, 283 bands, 100 eV screening cutoff) to 10 min (48 k-points, 283 bands, 100 eV screening cutoff) on 4 vCPUs, summing to 17 min.", "G₀W₀@r²SCAN quasiparticle energies with their ground state (10 atoms, 72 k-points, 283 bands, 100 eV screening cutoff): 2.5 min on 16 vCPUs (AMD EPYC).", "r²SCAN single point with band energies, 3 runs (10 atoms): from 9 s (96 k-points, bands at 32 k-points) to 44 s (405 k-points, bands at 53 k-points) on 4 vCPUs (Intel Xeon), summing to 72 s.", "r²SCAN DFPT permittivity and Born charges with their ground state (10 atoms, 120 k-points, 160-point k-mesh for the field's response in a reduced basis, 1,296-point k-mesh for the sum of the electric susceptibility): 57 s on 16 vCPUs (AMD EPYC).", "BSE@r²SCAN singlet and triplet excitons with their ground state and RPA screening, 6 runs (10 atoms): from 48 s (72 k-points, 7 valence and 1 conduction band, 84 empty bands in the screening, 50 eV screening cutoff) to 18 min (384 k-points, 7 valence and 1 conduction band, 84 empty bands in the screening, 50 eV screening cutoff) on 16 vCPUs, summing to 35 min.", "BSE@r²SCAN singlet and triplet excitons with their ground state and RPA screening (10 atoms, 972 k-points, 7 valence and 1 conduction band, 84 empty bands in the screening, 50 eV screening cutoff): 3.5 h on 60 vCPUs (AMD EPYC).", "BSE@G₀W₀@r²SCAN singlet exciton with its quasiparticle energies and ground state (10 atoms, 72 k-points, 7 valence and 1 conduction band, 239 empty bands in the screening, 100 eV screening cutoff): 6.7 min on 16 vCPUs (Intel Xeon).", "Together these used 222 vCPU-hours."]}}